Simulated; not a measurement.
{"film": "Ru", "face": "Ru(0001)", "precursor": "Ru(CH2CHCH2)2(cod)", "co_reactants": ["chd"], "abbreviations": {"cod": "1,5-cyclooctadiene, C8H12", "chd": "1,3-cyclohexadiene, C6H8", "C6H6": "benzene, C6H6"}, "about": "A calculated cycle of thermal atomic layer deposition (ALD), in growth on one face of the film itself, so it says nothing of nucleation on another material. Its values are calculated, and use a measurement only where they say so. The precursor and the process may never have been tried, and volatility wasn't calculated. * marks an adsorbed species, (g) a gas and (s) a solid. Formulas show which atoms are joined, and no multiple bonds.", "caveat": "In rev-vdW-DF2's tests of this slab with Cl, CO and an adatom, a finer k-mesh than the energies' moved an energy of adsorption by up to 0.01 eV (0.5%), a wider cell (where the site was the same) by 0.01 eV (0.6%), and more held layers by 0.07 eV (3.3%), where the percentages are of those energies' mean size.", "series": ["Thermal ALD on Ru(0001) with chd, in which the metal's precursor changes", "Thermal ALD on Ru(0001) from Ru(CH2CHCH2)2(cod), in which the co-reactant changes", "Thermal ALD from Ru(CH2CHCH2)2(cod) and chd, in which the film or its face changes"], "conditions": "Ru(CH2CHCH2)2(cod) at 10 Pa for 2 s, then chd at 100 Pa for 10 s, each followed by 5 s in vacuum.", "method": {"slab": "The slab was cut from the crystal at rev-vdW-DF2's lattice (a = 2.711, c = 4.276 Å), and is 6.4 Å thick, with its lowest 50% of atoms held.", "dft": "Plane-wave PAW DFT in our DFT code. Each adsorbed fragment and each step was calculated alone on a slab about 11 to 14 Å wide. Learned potentials proposed poses and paths, and rev-vdW-DF2 gave the structures and the adsorbates' harmonic vibrations. r²SCAN+rVV10, optB88-vdW and RPBE are single points on those. optB88-vdW is close kin to rev-vdW-DF2, so their agreement shows little. RPBE has no dispersion, and can leave a molecule unbound on those structures, which acts as a false barrier to its landing, so its kinetics means little for bulky precursors.", "network": "The steps were listed by rule: the loss of each ligand, the scissions of small fragments, chosen transfers of H and of ligands, and the ways to volatile products. A step outside that list may be faster. A metal complex or silane that any of our cycles doses is taken only in the pose in which it lands, even where a step makes it on the face. Some have a form that is lower by 0.2 to about 2 eV, so such a step can be far too slow. A larger ligand breaks down only by the one or two routes that a rough search with the learned potential PET-MAD found easiest, and takes H in one order. That choice matters: for one Ru precursor, adding other cycles' carbon fragments cut the growth 7 to 600 times, and the precursor's own deposition thousands of times.", "rates": "Harmonic transition-state theory, on the adsorbates' own modes less a saddle's lowest, with those under 50 cm⁻¹ raised to that, and ideal gases with their full entropy. There's no tunnelling, and equivalent paths count once. Diffusion and a molecule's landing in its adsorbed state are assumed to have no barrier. An atom joins or leaves a solid, with no barrier, as a bare adatom. On a flat face a lone one usually lies well above the solid, so the last ligand may leave more easily at a real step or island. A metal atom can also do so with one of the face's O, as at a kink, and in a further run with one halogen. Either can give etching, which may or may not be real. Where DFT's layers of a compound film's own elements, or of Al or Zn, gather into islands, atoms also pass straight between those and the solids, which can speed etching as well as growth, though a step's values are a lone adatom's. Other atoms first have to leave theirs.", "simulation": "Our own mean-field rate equations, with 15 sites a nm² and nothing fitted to measurements, ran from the clean face for up to 100 cycles. Residues can go on building up for thousands, so even a growth that isn't marked as still changing may later fall, or stop. By-products never return, one with a metal, Si or B but no C or H leaves no faster than its vapour pressure in that functional allows (where it isn't also a reactant, and the calculated solids and 100 Pa of O2 can make it up; RPBE's is often many powers of ten above the others', and can give false etching), and the face keeps its structure. In a cycle, residues stay on top and block the face, and a solid that their chemical potentials favour is only noted. The precursor was also run by itself, on the steps that all its cycles on this face share, and once more with its metal's carbides, nitrides, oxides and phosphides free to grow and one atomic layer of the film within reach. Any carbon of its own can also become graphite, with no barrier, in a third such run, and in no other. In those three its own O, and its N except on a nitride, are crowded as its other fragments are. No other solid has a surface of its own, so the model can miss the growth of an oxide that ends a real window. The cycles ended sooner only where they repeated exactly, or were very slow to integrate. Any others are marked as still changing if their deposit varied by over 5% plus 0.005 atoms a nm² in the last 30, unless they swing. A swing's mean can depend on the time steps. Bare foreign adatoms that are under 1e-20 a site name no solid, unless the face also holds islands of them, or bare carbon chains.", "crowding": "A fragment's binding weakens as in DFT's layers of it, or of one with the same two or more atoms other than H, and steeply beyond the densest, which a small cell can make too sharp for a large ligand. Any other, and NH3, is raised by the layer's spreading pressure times its van der Waals footprint, and if it's volatile by at most its binding. Any attraction in DFT's layers is left out, unless single atoms gather into islands. A gas with a calculated vapour pressure counts as volatile above 1e-4 Pa, a sharp switch that can itself start or stop the growth. Only this cycle's own layers lend their curves, so another cycle on this face may crowd the same fragment differently. A molecule that may lie on top of the layer takes almost no room, so one that evaporates slowly can pile up past a layer. A metal complex's saddle is raised as its reactants are, and any other by the mean of its two sides. There are no hydrogen bonds between unlike species, so NH3 and H2O are hindered too much. In 5678 of our rev-vdW-DF2 calculations of a fragment or a saddle in a layer of another, made after this rule was chosen, the mean rise was 0.52 eV, and 0.80 eV by this rule, whose mean error was 0.50 eV (77% of the rises' mean size). 40% of those layers were of O, CO, Cl or F, and 75% on pure metals. A full layer can jam, since a step's products need their whole size in it, which can give a false lack of growth. Growth can be very sensitive to those sizes: making one residue 7% smaller cut one cycle's a hundredfold, and giving fragments that differ only in H their own sizes, in place of one, moved some onsets by over 200 K, in several functionals alike. The model also assumes that H crowds only H, that bare metal atoms crowd only each other, that a co-reactant's own O, N, halogen, Si, B, Al or Zn species crowd only each other (but for O beside a halide or oxide precursor), and that all the rest crowd each other. In DFT's layers those groups do crowd each other. The assumption stands in for a real layer's defects and for reactions on top of it, so the groups' amounts can add up to more than a real face holds. One further run has a single group. Where a layer was calculated in two cells, and its lone fragment binds more strongly in the wider one than in the narrower, that gain is left out, as is any smaller repulsion."}, "checks_against_measurements": ["This model missed our pass mark against published processes (70% of each outcome right, and temperatures within 50 K, better than guessing their median and 75% in order). So did an earlier version, whose cases guided its changes. It ran at its own doses, on flat faces, and is fitted to no case, but wasn't built blind to any. Growth counted, self-limited or not, at any temperature that the paper tried, unless one foreign solid stayed favoured. The figures are rev-vdW-DF2's. Its new cases are too few for a pass. Of 6 processes that grew the metal, it grew it in 3, but all of those are just old cases with one more dose. In 6 that grew an oxide or a nitride, it grew no metal, but nothing else either. For 7 precursors, its temperatures of decomposition were a mean 219 K from the published ones (42% of the absolute temperature; +162 K with its sign), or 120 K (23%; +40 K) if their carbon can become graphite, against 85 K for guessing their median. Many of the published ones are only upper bounds, and one is disputed. On the old cases, which are no test of the changes, it grew the metal in 19 of the 24 that did (RPBE in 4, and rev-vdW-DF2 in 2 if every adsorbate crowds every other), and wrongly in 3 of the 11 that didn't. It was off by 78 K (16%; +58 K) in 18 lowest reported temperatures of growth, against 47 K for guessing, and by 267 K (50%; +255 K) in 8 of decomposition, or 126 K (24%; +37 K) with graphite, against 86 K. Temperatures outside 50 to 650 °C count as those ends, and without graphite 9 of the 15 precursors didn't decompose below 650 °C. Most of the processes that grew the metal burn the ligands of Ru, Rh or Ir, and none confirms the model's growth from a chloride, or of a silicide or an aluminide.", "Against the tabulated enthalpies of 26 whole reactions of 12 precursors (halides, carbonyls and RuO₄), for each molecule of precursor, the mean absolute error was 1.57 eV (47% of the mean size) in rev-vdW-DF2, 1.59 (47%) in r²SCAN+rVV10, 1.94 (57%) in optB88-vdW and 1.76 (52%) in RPBE. Every one was too far uphill in every method, so the methods' spread doesn't show this error. VASP repeated three of them in all but RPBE, and was a further 0.05 to 0.36 eV uphill (2% to 13% of the error). In rev-vdW-DF2, 93 differences between them of over 0.3 eV (5.1 on average) were 15% off, and 95% had the right sign. So rev-vdW-DF2 missed our pass mark (0.5 eV and 15%). For 3 that burn two precursors' ligands, the mean absolute error was 5.53 eV (8.9% of the mean size) in rev-vdW-DF2, 4.46 (7.1%) in r²SCAN+rVV10, 5.67 (9.1%) in optB88-vdW and 4.88 (7.8%) in RPBE. So rev-vdW-DF2 missed our pass mark (the same).", "Against 15 barriers of small molecules on Ru, Rh, Ir and NiAl, derived from measurements (three are those of functionals that match molecular beams, one of them RPBE), the mean absolute error was 0.41 eV (46% of the mean size) in rev-vdW-DF2, 0.50 (55%) in r²SCAN+rVV10, 0.35 (39%) in optB88-vdW and 0.16 (18%) in RPBE. On average rev-vdW-DF2 put the 7 from the gas 0.56 eV (77%) too low, the 5 splittings on the surface 0.29 eV (31%) too low and the 3 recombinations 0.28 eV (22%) too high. In rev-vdW-DF2, 29 differences between them of over 0.2 eV (0.87 on average) were 58% off, and 86% had the right sign. So rev-vdW-DF2 missed our pass mark (0.2 eV and 25%, with differences under 50% off and 85% right in sign). RPBE met it. Trends between faces are barely tested. No measured case had a halogen, a precursor or a large ligand, or was on Mo or a silicide.", "Against 9 binding energies of H, O and small molecules on Ru, Rh and Ir, derived from measurements, the mean absolute error was 0.33 eV (29% of the mean size) in rev-vdW-DF2, 0.49 (43%) in r²SCAN+rVV10, 0.33 (29%) in optB88-vdW and 0.29 (25%) in RPBE. In rev-vdW-DF2, all of them were too strong. RPBE's error is mostly that of NH₃ and two alkanes, which it binds too weakly or not at all. In rev-vdW-DF2, 7 differences between them of over 0.2 eV (0.61 on average) were 25% off, and 100% had the right sign. So rev-vdW-DF2 missed our pass mark (0.2 eV and 25%, with differences under 50% off and 85% right in sign). Trends between faces are barely tested. No measured case had a halogen, a precursor or a large ligand, or was on Mo or a compound."], "this_network": {"fragments": 83, "steps": {"with a saddle": 107, "with an estimated top": 4}, "layers": 8}, "how_steps_are_given": "Each functional's list is the reaction energy and the barrier (electronic, in eV), and log10 of the rate constant per second at 200, 300 and 400 °C. All are for the bare face, and count from reactants that lie apart, so crowding changes them. A rate is the constant times each reactant's coverage, and a landing's is for one site at its dose's pressure. The bonds and the prefactor are rev-vdW-DF2's, and the prefactor goes with the electronic barrier at 300 °C. The lists of fastest steps rank only scissions, chosen transfers and desorption, and not additions or most other reverse steps, which may be faster.", "cycle": {"simulation": "rev-vdW-DF2's at 400 °C", "outcome": "no growth of Ru, with solid C favoured", "route": "A closed route for one unit of film, which doesn't run at any useful rate. It's pieced together from the commonest steps in any of that simulation's cycles, with a preference for taking up a co-reactant and for ordinary by-products.", "net": {"reaction": "Ru(CH2CHCH2)2(cod)(g) + 4 chd(g) → Ru(s) + 4 cyclo[CH2CH2CH2CH2CHCH](g) + 7/3 C6H6(g)", "electronic energy, and free energy at 200, 300 and 400 °C with each gas at 1 bar, in eV": {"rev-vdW-DF2": [-5.04, -5.88, -6.07, -6.25], "r²SCAN+rVV10": [-5.22, -6.06, -6.24, -6.42], "optB88-vdW": [-5.01, -5.85, -6.03, -6.21], "RPBE": [-5.75, -6.59, -6.77, -6.95]}, "agreement": "The functionals agree on the sign at 300 °C, where they differ by up to 0.74 eV, or 12% of its mean size.", "by_other_methods": {"about": "Enthalpy at 298 K, partly from measurement. The gases and the solid's free atoms are in each method, in Gaussians, with rev-vdW-DF2's vibrations. The atoms condense by their elements' measured enthalpies of sublimation (CRC Handbook, 2000), and a compound forms from its elements in rev-vdW-DF2. It has no spin–orbit coupling, whose lowering of a heavy atom would put deposition further downhill. No rate or simulation uses it. Against the tabulated enthalpies of 12 reductions of gaseous halides and oxides by H₂, the mean absolute error was 0.46 eV (20% of the mean size) in ωB97M-V, 0.55 (23%) in ωB97M(2) and 0.35 (15%) in CCSD(T). So ωB97M-V missed our pass mark (0.5 eV and 15%). On the 26 reactions by which the slabs' methods were checked, the mean absolute error was 0.72 eV (21% of the mean size) in ωB97M-V, 0.85 (25%) in ωB97M(2) and 0.32 (9.4%) in CCSD(T). On the 3 that burn ligands, the mean absolute error was 1.68 eV (2.7% of the mean size) in ωB97M-V, 1.68 (2.7%) in ωB97M(2) and 0.32 (2.1%) in CCSD(T) (on the 1 that gave a value). No scored case had Rh or Ir.", "enthalpy_at_25_°C_eV": {"CCSD(T)": -4.75, "ωB97M-V": -5.58, "ωB97M(2)": -4.67}}}, "doses": [{"dose": "Ru(CH2CHCH2)2(cod)", "sum": "Ru(CH2CHCH2)2(cod)(g) + 13 CCHCHC* + 15 C2* → Ru(s) + 16 CCHCHCCHC*", "steps": [{"step": "Ru(CH2CHCH2)2(cod)(g) → Ru(CH2CHCH2)2(cod)*", "rev-vdW-DF2": [-1.47, 0.0, 3.7, 3.6, 3.6], "r²SCAN+rVV10": [-1.88, 0.0, 3.7, 3.6, 3.6], "optB88-vdW": [-1.45, 0.0, 3.7, 3.6, 3.6], "RPBE": [0.48, 0.48, -5.5, -4.6, -4.0]}, {"step": "Ru(CH2CHCH2)2(cod)* → Ru(CH2CHCH2)(CH2CHCH)(cod)* + H*", "rev-vdW-DF2": [-2.58, 0.21, 11.8, 12.0, 12.2], "r²SCAN+rVV10": [-2.92, 0.23, 11.6, 11.8, 12.0], "optB88-vdW": [-2.2, 0.25, 11.3, 11.6, 11.8], "RPBE": [-1.27, 0.24, 11.5, 11.7, 11.9], "bonds_at_the_saddle": "C–H 1.54 Å", "log10_prefactor": 13.8}, {"step": "Ru(CH2CHCH2)(CH2CHCH)(cod)* → Ru(CH2CHCH2)(cod)* + CH2CHCH*", "rev-vdW-DF2": [-0.14, 0.71, 6.0, 7.4, 8.3], "r²SCAN+rVV10": [-0.21, 0.73, 5.7, 7.2, 8.2], "optB88-vdW": [-0.05, 0.67, 6.4, 7.7, 8.6], "RPBE": [-0.31, 0.48, 8.5, 9.4, 10.1], "bonds_at_the_saddle": "Ru–C 2.96 Å", "log10_prefactor": 13.6}, {"step": "Ru(CH2CHCH2)(cod)* → Ru(cod)* + CH2CHCH2*", "rev-vdW-DF2": [-0.22, 0.23, 11.2, 11.7, 12.0], "r²SCAN+rVV10": [-0.25, 0.27, 10.8, 11.3, 11.7], "optB88-vdW": [-0.23, 0.16, 12.0, 12.3, 12.5], "RPBE": [-0.41, 0.08, 12.8, 13.0, 13.1], "bonds_at_the_saddle": "Ru–C 3.07 Å", "log10_prefactor": 13.7}, {"step": "Ru(cod)* → Ru(cyclo[CCH2CH2CHCHCH2CH2CH])* + H*", "rev-vdW-DF2": [-0.49, 0.21, 11.7, 11.9, 12.0], "r²SCAN+rVV10": [-0.56, 0.21, 11.7, 11.9, 12.0], "optB88-vdW": [-0.36, 0.32, 10.6, 11.0, 11.2], "RPBE": [-0.09, 0.35, 10.3, 10.7, 11.0], "bonds_at_the_saddle": "C–H 1.53 Å", "log10_prefactor": 13.7}, {"step": "Ru(cyclo[CCH2CH2CHCHCH2CH2CH])* → Ru* + cyclo[CCH2CH2CHCHCH2CH2CH]*", "note": "Its top isn't a converged saddle, but is held where a learned potential's was.", "rev-vdW-DF2": [-0.08, 1.02, 2.7, 4.5, 5.8], "r²SCAN+rVV10": [-0.18, 1.01, 2.8, 4.5, 5.8], "optB88-vdW": [0.08, 1.02, 2.7, 4.5, 5.8], "RPBE": [0.38, 1.38, -1.1, 1.3, 3.1], "log10_prefactor": 13.4}, {"step": "cyclo[CCH2CH2CHCHCH2CH2CH]* → cyclo[CCCH2CH2CHCHCH2CH2]* + H*", "rev-vdW-DF2": [-0.56, 0.07, 13.0, 13.1, 13.1], "r²SCAN+rVV10": [-0.59, 0.08, 13.0, 13.1, 13.1], "optB88-vdW": [-0.55, 0.08, 13.0, 13.1, 13.1], "RPBE": [-0.55, 0.06, 13.0, 13.1, 13.1], "bonds_at_the_saddle": "C–H 1.49 Å", "log10_prefactor": 13.7}, {"step": "cyclo[CCCH2CH2CHCHCH2CH2]* → cyclo[CCCH2CH2CHCHCH2CH]* + H*", "rev-vdW-DF2": [-0.34, 0.29, 11.2, 11.5, 11.8], "r²SCAN+rVV10": [-0.36, 0.3, 11.1, 11.4, 11.7], "optB88-vdW": [-0.2, 0.44, 9.6, 10.2, 10.7], "RPBE": [-0.14, 0.49, 9.1, 9.8, 10.3], "bonds_at_the_saddle": "C–H 1.57 Å", "log10_prefactor": 14.1}, {"step": "cyclo[CCCH2CH2CHCHCH2CH]* → cyclo[CCCH2CH2CCHCH2CH]* + H*", "rev-vdW-DF2": [-0.15, 0.31, 11.0, 11.4, 11.7], "r²SCAN+rVV10": [-0.15, 0.32, 10.8, 11.3, 11.6], "optB88-vdW": [-0.11, 0.34, 10.6, 11.1, 11.4], "RPBE": [-0.08, 0.37, 10.3, 10.9, 11.2], "bonds_at_the_saddle": "C–H 1.64 Å", "log10_prefactor": 14.1}, {"step": "cyclo[CCCH2CH2CCHCH2CH]* → cyclo[CCCH2CH2CCCH2CH]* + H*", "rev-vdW-DF2": [-0.38, 0.26, 11.3, 11.7, 11.9], "r²SCAN+rVV10": [-0.47, 0.22, 11.8, 12.1, 12.3], "optB88-vdW": [-0.32, 0.32, 10.7, 11.2, 11.5], "RPBE": [-0.32, 0.32, 10.8, 11.2, 11.5], "bonds_at_the_saddle": "C–H 1.50 Å", "log10_prefactor": 14.0}, {"step": "cyclo[CCCH2CH2CCCH2CH]* → CCH2CH2CCCH2CHC*", "rev-vdW-DF2": [-0.95, 0.44, 8.4, 9.2, 9.7], "r²SCAN+rVV10": [-1.05, 0.43, 8.5, 9.3, 9.8], "optB88-vdW": [-0.97, 0.46, 8.2, 9.0, 9.6], "RPBE": [-1.09, 0.41, 8.7, 9.4, 9.9], "bonds_at_the_saddle": "C–C 1.92 Å", "log10_prefactor": 13.0}, {"step": "CCH2CH2CCCH2CHC* → CCH2CH2CCCHCHC* + H*", "rev-vdW-DF2": [-0.16, 0.68, 7.8, 8.8, 9.5], "r²SCAN+rVV10": [-0.22, 0.69, 7.8, 8.8, 9.5], "optB88-vdW": [-0.06, 0.84, 6.2, 7.4, 8.4], "RPBE": [-0.02, 0.82, 6.4, 7.6, 8.5], "bonds_at_the_saddle": "C–H 1.55 Å", "log10_prefactor": 14.8}, {"step": "CCH2CH2CCCHCHC* → CCHCH2CCCHCHC* + H*", "rev-vdW-DF2": [-0.14, 0.5, 8.7, 9.5, 10.0], "r²SCAN+rVV10": [-0.2, 0.46, 9.1, 9.8, 10.3], "optB88-vdW": [-0.07, 0.58, 7.8, 8.8, 9.4], "RPBE": [0.02, 0.67, 6.9, 8.0, 8.7], "bonds_at_the_saddle": "C–H 1.56 Å", "log10_prefactor": 13.9}, {"step": "CCHCH2CCCHCHC* → CCH2CHC* + CCHCHC*", "rev-vdW-DF2": [-0.5, 0.86, 4.6, 6.2, 7.2], "r²SCAN+rVV10": [-0.59, 0.9, 4.2, 5.8, 6.9], "optB88-vdW": [-0.45, 0.92, 4.1, 5.7, 6.8], "RPBE": [-0.54, 0.88, 4.4, 6.0, 7.0], "bonds_at_the_saddle": "C–C 1.90 Å", "log10_prefactor": 13.7}, {"step": "CCH2CHC* → CCHCHC* + H*", "rev-vdW-DF2": [-0.41, 0.36, 10.3, 10.8, 11.1], "r²SCAN+rVV10": [-0.47, 0.34, 10.6, 11.0, 11.3], "optB88-vdW": [-0.33, 0.46, 9.3, 9.9, 10.4], "RPBE": [-0.29, 0.48, 9.1, 9.8, 10.3], "bonds_at_the_saddle": "C–H 1.50 Å", "log10_prefactor": 14.0}, {"step": "CH2CHCH2* → CH2CHCH* + H*", "rev-vdW-DF2": [-0.32, 0.31, 10.7, 11.1, 11.4], "r²SCAN+rVV10": [-0.4, 0.27, 11.1, 11.4, 11.7], "optB88-vdW": [-0.25, 0.38, 10.0, 10.5, 10.9], "RPBE": [-0.26, 0.36, 10.2, 10.7, 11.0], "bonds_at_the_saddle": "C–H 1.56 Å", "log10_prefactor": 13.8}, {"step": "CH2CHCH* → CH2CHC* + H*", "times": "2", "rev-vdW-DF2": [-0.35, 0.23, 11.4, 11.7, 11.9], "r²SCAN+rVV10": [-0.4, 0.23, 11.4, 11.7, 12.0], "optB88-vdW": [-0.33, 0.25, 11.2, 11.5, 11.8], "RPBE": [-0.34, 0.23, 11.4, 11.7, 11.9], "bonds_at_the_saddle": "C–H 1.57 Å", "log10_prefactor": 13.8}, {"step": "CH2CHC* → CHCHC* + H*", "times": "2", "rev-vdW-DF2": [-0.23, 0.33, 10.7, 11.1, 11.4], "r²SCAN+rVV10": [-0.26, 0.33, 10.7, 11.1, 11.4], "optB88-vdW": [-0.18, 0.38, 10.1, 10.7, 11.0], "RPBE": [-0.17, 0.38, 10.1, 10.7, 11.1], "bonds_at_the_saddle": "C–H 1.59 Å", "log10_prefactor": 14.0}, {"step": "CHCHC* → CCHC* + H*", "rev-vdW-DF2": [0.09, 0.65, 7.6, 8.6, 9.3], "r²SCAN+rVV10": [0.06, 0.66, 7.5, 8.5, 9.2], "optB88-vdW": [0.17, 0.73, 6.7, 7.9, 8.7], "RPBE": [0.14, 0.7, 7.0, 8.1, 8.9], "bonds_at_the_saddle": "C–H 1.67 Å", "log10_prefactor": 14.3}, {"step": "CCHC* → CHC* + C*", "rev-vdW-DF2": [-0.33, 0.91, 4.3, 5.9, 7.1], "r²SCAN+rVV10": [-0.47, 0.86, 4.7, 6.3, 7.4], "optB88-vdW": [-0.3, 0.95, 3.9, 5.6, 6.8], "RPBE": [-0.27, 0.96, 3.7, 5.5, 6.7], "bonds_at_the_saddle": "C–C 1.90 Å", "log10_prefactor": 13.9}, {"step": "CHCHC* + C* → CCHCHC*", "rev-vdW-DF2": [-0.28, 1.02, 2.0, 3.9, 5.3], "r²SCAN+rVV10": [-0.14, 1.16, 0.5, 2.7, 4.2], "optB88-vdW": [-0.3, 1.04, 1.8, 3.8, 5.1], "RPBE": [-0.34, 1.01, 2.1, 4.0, 5.4], "bonds_at_the_saddle": "C–C 2.00 Å", "log10_prefactor": 12.9}, {"step": "C2* + H* → CHC*", "times": "15", "rev-vdW-DF2": [-0.48, 0.82, 4.7, 6.3, 7.4], "r²SCAN+rVV10": [-0.42, 0.89, 4.1, 5.7, 6.9], "optB88-vdW": [-0.52, 0.83, 4.7, 6.3, 7.3], "RPBE": [-0.55, 0.82, 4.8, 6.3, 7.4], "bonds_at_the_saddle": "C–H 1.60 Å", "log10_prefactor": 13.5}, {"step": "CCHCHC* + CHC* → CCHCHCCHC*", "times": "16", "rev-vdW-DF2": [0.03, 1.13, 0.9, 3.0, 4.5], "r²SCAN+rVV10": [0.11, 1.23, -0.1, 2.2, 3.8], "optB88-vdW": [-0.01, 1.15, 0.8, 2.9, 4.4], "RPBE": [0.05, 1.18, 0.4, 2.6, 4.2], "bonds_at_the_saddle": "C–C 1.89 Å", "log10_prefactor": 13.0}, {"step": "Ru* → Ru(s)", "reaction_energy_eV": {"rev-vdW-DF2": -1.34, "r²SCAN+rVV10": -1.37, "optB88-vdW": -1.26, "RPBE": -1.24}}]}, {"dose": "chd", "sum": "4 chd(g) + 16 CCHCHCCHC* → 4 cyclo[CH2CH2CH2CH2CHCH](g) + 7/3 C6H6(g) + 13 CCHCHC* + 15 C2*", "steps": [{"step": "chd(g) → chd*", "times": "4", "rev-vdW-DF2": [-2.48, 0.0, 5.0, 4.9, 4.9], "r²SCAN+rVV10": [-2.89, 0.0, 5.0, 4.9, 4.9], "optB88-vdW": [-2.29, 0.0, 5.0, 4.9, 4.9], "RPBE": [-0.72, 0.0, 5.0, 4.9, 4.9]}, {"step": "CCHCHCCHC* → CCHCHC* + CHC*", "times": "41/3", "rev-vdW-DF2": [-0.03, 1.11, 2.3, 4.3, 5.7], "r²SCAN+rVV10": [-0.11, 1.12, 2.2, 4.2, 5.6], "optB88-vdW": [0.01, 1.16, 1.7, 3.8, 5.3], "RPBE": [-0.05, 1.13, 2.1, 4.1, 5.6], "bonds_at_the_saddle": "C–C 1.89 Å", "log10_prefactor": 14.0}, {"step": "CCHCHC* → CHCHC* + C*", "times": "2/3", "rev-vdW-DF2": [0.28, 1.3, -0.4, 1.9, 3.6], "r²SCAN+rVV10": [0.14, 1.3, -0.4, 2.0, 3.6], "optB88-vdW": [0.3, 1.33, -0.7, 1.7, 3.4], "RPBE": [0.34, 1.35, -1.0, 1.5, 3.2], "bonds_at_the_saddle": "C–C 2.00 Å", "log10_prefactor": 13.4}, {"step": "CHCHC* → CCHC* + H*", "times": "2/3", "values": "as above"}, {"step": "CCHC* → CHC* + C*", "times": "2/3", "values": "as above"}, {"step": "CHC* → C2* + H*", "times": "15", "rev-vdW-DF2": [0.48, 1.31, 0.7, 2.9, 4.5], "r²SCAN+rVV10": [0.42, 1.31, 0.7, 2.9, 4.5], "optB88-vdW": [0.52, 1.35, 0.3, 2.6, 4.2], "RPBE": [0.55, 1.37, 0.0, 2.4, 4.0], "bonds_at_the_saddle": "C–H 1.60 Å", "log10_prefactor": 14.4}, {"step": "chd* + H* → cyclo[CH2CH2CH2CHCHCH]*", "times": "4", "rev-vdW-DF2": [0.26, 0.72, 5.2, 6.6, 7.6], "r²SCAN+rVV10": [0.34, 0.78, 4.6, 6.1, 7.2], "optB88-vdW": [0.14, 0.71, 5.3, 6.7, 7.7], "RPBE": [0.05, 0.65, 5.9, 7.2, 8.1], "bonds_at_the_saddle": "C–H 1.43 Å", "log10_prefactor": 12.9}, {"step": "cyclo[CH2CH2CH2CHCHCH]* + H* → cyclo[CH2CH2CH2CH2CHCH]*", "times": "4", "rev-vdW-DF2": [0.66, 0.76, 4.9, 6.4, 7.4], "r²SCAN+rVV10": [0.72, 0.82, 4.3, 5.9, 7.0], "optB88-vdW": [0.6, 0.77, 4.9, 6.4, 7.4], "RPBE": [0.47, 0.69, 5.6, 7.0, 8.0], "bonds_at_the_saddle": "C–H 1.45 Å", "log10_prefactor": 13.1}, {"step": "cyclo[CH2CH2CH2CH2CHCH]* → cyclo[CH2CH2CH2CH2CHCH](g)", "times": "4", "rev-vdW-DF2": [1.47, 1.47, 1.4, 4.2, 6.1], "r²SCAN+rVV10": [1.8, 1.8, -2.0, 1.3, 3.7], "optB88-vdW": [1.37, 1.37, 2.6, 5.1, 6.9], "RPBE": [-0.09, 0.0, 13.0, 13.1, 13.1], "log10_prefactor": 17.1}, {"step": "CCHCHCCHC* + H* → CCHCHCHCHC*", "times": "7/3", "rev-vdW-DF2": [0.29, 0.82, 4.1, 5.7, 6.9], "r²SCAN+rVV10": [0.29, 0.79, 4.4, 6.0, 7.1], "optB88-vdW": [0.17, 0.79, 4.5, 6.0, 7.1], "RPBE": [0.18, 0.82, 4.1, 5.7, 6.8], "bonds_at_the_saddle": "C–H 1.56 Å", "log10_prefactor": 12.9}, {"step": "CCHCHCHCHC* → cyclo[CCCHCHCHCH]*", "times": "7/3", "rev-vdW-DF2": [0.94, 1.73, -3.9, -0.6, 1.6], "r²SCAN+rVV10": [1.18, 1.98, -6.6, -2.9, -0.3], "optB88-vdW": [0.72, 1.56, -2.0, 0.9, 2.9], "RPBE": [0.4, 1.22, 1.5, 3.8, 5.4], "bonds_at_the_saddle": "C–C 2.00 Å", "log10_prefactor": 14.6}, {"step": "cyclo[CCCHCHCHCH]* + H* → cyclo[CCHCHCHCHCH]*", "times": "7/3", "rev-vdW-DF2": [-0.42, 0.66, 5.9, 7.2, 8.1], "r²SCAN+rVV10": [-0.5, 0.68, 5.7, 7.0, 7.9], "optB88-vdW": [-0.29, 0.67, 5.9, 7.1, 8.0], "RPBE": [0.09, 0.7, 5.5, 6.9, 7.8], "bonds_at_the_saddle": "C–H 1.49 Å", "log10_prefactor": 13.0}, {"step": "cyclo[CCHCHCHCHCH]* + H* → C6H6*", "times": "7/3", "rev-vdW-DF2": [-0.28, 0.55, 7.4, 8.4, 9.2], "r²SCAN+rVV10": [-0.26, 0.6, 6.9, 8.0, 8.8], "optB88-vdW": [-0.35, 0.55, 7.4, 8.5, 9.2], "RPBE": [-0.34, 0.55, 7.4, 8.4, 9.2], "bonds_at_the_saddle": "C–H 1.66 Å", "log10_prefactor": 13.3}, {"step": "C6H6* → C6H6(g)", "times": "7/3", "rev-vdW-DF2": [2.45, 2.45, -9.6, -5.1, -1.9], "r²SCAN+rVV10": [2.83, 2.83, -13.7, -8.5, -4.8], "optB88-vdW": [2.2, 2.2, -7.0, -2.9, -0.1], "RPBE": [0.64, 0.64, 9.6, 10.8, 11.6], "log10_prefactor": 16.4}, {"step": "C* + H* → CH*", "times": "4/3", "rev-vdW-DF2": [-0.05, 0.79, 4.9, 6.4, 7.5], "r²SCAN+rVV10": [0.04, 0.86, 4.2, 5.8, 7.0], "optB88-vdW": [-0.11, 0.79, 5.0, 6.4, 7.5], "RPBE": [-0.12, 0.78, 5.1, 6.6, 7.6], "bonds_at_the_saddle": "C–H 1.62 Å", "log10_prefactor": 13.4}, {"step": "2 CH* → C2H2*", "times": "2/3", "rev-vdW-DF2": [0.42, 1.22, -0.2, 2.1, 3.7], "r²SCAN+rVV10": [0.53, 1.34, -1.6, 1.0, 2.7], "optB88-vdW": [0.45, 1.23, -0.4, 2.0, 3.6], "RPBE": [0.38, 1.17, 0.3, 2.5, 4.1], "bonds_at_the_saddle": "C–C 2.09 Å", "log10_prefactor": 12.8}, {"step": "C2H2* → CHC* + H*", "times": "2/3", "rev-vdW-DF2": [-0.07, 0.68, 7.3, 8.3, 9.1], "r²SCAN+rVV10": [-0.15, 0.65, 7.6, 8.6, 9.4], "optB88-vdW": [-0.02, 0.73, 6.7, 7.9, 8.8], "RPBE": [-0.01, 0.74, 6.6, 7.8, 8.7], "bonds_at_the_saddle": "C–H 1.59 Å", "log10_prefactor": 14.3}]}]}, "competing_reactions": {"fastest_steps_of_each_reactant_and_ligand": {"Ru(CH2CHCH2)2(cod)*": [{"step": "Ru(CH2CHCH2)2(cod)* → Ru(CH2CHCH2)(CH2CCH2)(cod)* + H*", "rev-vdW-DF2": [-2.12, 0.35, 11.9, 12.1, 12.3], "r²SCAN+rVV10": [-2.43, 0.32, 12.2, 12.4, 12.5], "optB88-vdW": [-1.65, 0.52, 10.1, 10.6, 11.0], "RPBE": [-0.76, 1.12, 3.8, 5.4, 6.5], "bonds_at_the_saddle": "C–H 1.38 Å", "log10_prefactor": 15.2}, {"step": "Ru(CH2CHCH2)2(cod)* → Ru(CH2CHCH2)(CH2CHCH)(cod)* + H*", "values": "as above"}, {"step": "Ru(CH2CHCH2)2(cod)* → Ru(CH2CHCH2)(cod)* + CH2CHCH2*", "note": "Its top isn't a converged saddle, but is held where a learned potential's was.", "rev-vdW-DF2": [-2.39, 0.43, 9.5, 10.2, 10.7], "r²SCAN+rVV10": [-2.73, 0.46, 9.3, 10.0, 10.5], "optB88-vdW": [-2.0, 0.44, 9.5, 10.2, 10.7], "RPBE": [-1.31, 0.44, 9.5, 10.2, 10.7], "log10_prefactor": 14.0}, {"step": "Ru(CH2CHCH2)2(cod)* → Ru(CH2CHCH2)2(cod)(g)", "rev-vdW-DF2": [1.47, 1.47, 1.4, 4.2, 6.1], "r²SCAN+rVV10": [1.88, 1.88, -3.0, 0.6, 3.0], "optB88-vdW": [1.45, 1.45, 1.6, 4.3, 6.2], "RPBE": [-0.48, 0.0, 13.0, 13.1, 13.1], "log10_prefactor": 17.1}], "chd*": [{"step": "chd* → cyclo[CH2CHCHCHCHCH]* + H*", "rev-vdW-DF2": [-0.78, 0.02, 13.0, 13.1, 13.1], "r²SCAN+rVV10": [-0.83, 0.02, 13.0, 13.1, 13.1], "optB88-vdW": [-0.72, 0.09, 13.0, 13.1, 13.1], "RPBE": [-0.64, 0.1, 12.9, 12.9, 13.0], "bonds_at_the_saddle": "C–H 1.39 Å", "log10_prefactor": 13.2}, {"step": "chd* → chd(g)", "rev-vdW-DF2": [2.48, 2.48, -8.4, -3.8, -0.6], "r²SCAN+rVV10": [2.89, 2.89, -12.8, -7.4, -3.7], "optB88-vdW": [2.29, 2.29, -6.4, -2.1, 0.8], "RPBE": [0.72, 0.72, 10.3, 11.7, 12.6], "log10_prefactor": 18.0}], "CH2CHCH2*": [{"step": "CH2CHCH2* → CH2CHCH* + H*", "values": "as above"}, {"step": "CH2CHCH2* → CH2CCH2* + H*", "rev-vdW-DF2": [-0.11, 0.4, 9.6, 10.3, 10.7], "r²SCAN+rVV10": [-0.1, 0.45, 9.2, 9.9, 10.4], "optB88-vdW": [-0.12, 0.36, 10.1, 10.7, 11.1], "RPBE": [-0.14, 0.32, 10.5, 11.0, 11.3], "bonds_at_the_saddle": "C–H 1.62 Å", "log10_prefactor": 13.8}], "cod*": [{"step": "cod* → cyclo[CCH2CH2CHCHCH2CH2CH]* + H*", "rev-vdW-DF2": [-0.43, 0.15, 12.5, 12.6, 12.7], "r²SCAN+rVV10": [-0.47, 0.15, 12.5, 12.6, 12.7], "optB88-vdW": [-0.38, 0.2, 12.0, 12.2, 12.4], "RPBE": [-0.34, 0.22, 11.8, 12.0, 12.2], "bonds_at_the_saddle": "C–H 1.54 Å", "log10_prefactor": 14.0}, {"step": "cod* → cod(g)", "rev-vdW-DF2": [2.36, 2.36, -7.3, -2.7, 0.5], "r²SCAN+rVV10": [2.85, 2.85, -12.5, -7.0, -3.1], "optB88-vdW": [2.04, 2.04, -3.9, 0.2, 3.0], "RPBE": [0.11, 0.11, 13.0, 13.1, 13.1], "log10_prefactor": 18.1}]}, "the_precursor_alone": {"about": "One dose and purge of the precursor on the clean face at 400 °C, in rev-vdW-DF2's simulation.", "gases_given_off_less_taken_up_per_nm2": {"H2(g)": 9.4, "Ru(CH2CHCH2)2(cod)(g)": -1.2}, "left_on_each_nm2": {"CCHCHC*": 4.4}, "one_of_its_routes": "Ru(CH2CHCH2)2(cod)(g) → Ru(s) + 7/2 CCHCHC* + 15/2 H2(g)", "steps": [{"step": "Ru(CH2CHCH2)2(cod)(g) → Ru(CH2CHCH2)2(cod)*", "values": "as above"}, {"step": "Ru(CH2CHCH2)2(cod)* → Ru(CH2CHCH2)(CH2CCH2)(cod)* + H*", "times": "1/2", "values": "as above"}, {"step": "Ru(CH2CHCH2)2(cod)* → Ru(CH2CHCH2)(CH2CHCH)(cod)* + H*", "times": "1/2", "values": "as above"}, {"step": "Ru(CH2CHCH2)(CH2CCH2)(cod)* → Ru(CH2CHCH2)(cod)* + CH2CCH2*", "times": "1/2", "rev-vdW-DF2": [-0.38, 0.45, 7.4, 8.4, 9.1], "r²SCAN+rVV10": [-0.39, 0.52, 6.7, 7.8, 8.6], "optB88-vdW": [-0.46, 0.32, 8.9, 9.6, 10.1], "RPBE": [-0.69, 0.3, 9.0, 9.7, 10.2], "bonds_at_the_saddle": "Ru–C 3.10 Å", "log10_prefactor": 12.4}, {"step": "Ru(CH2CHCH2)(CH2CHCH)(cod)* → Ru(CH2CHCH2)(cod)* + CH2CHCH*", "times": "1/2", "values": "as above"}, {"step": "Ru(CH2CHCH2)(cod)* → Ru(cod)* + CH2CHCH2*", "values": "as above"}, {"step": "Ru(cod)* → Ru(cyclo[CCH2CH2CHCHCH2CH2CH])* + H*", "values": "as above"}, {"step": "Ru(cyclo[CCH2CH2CHCHCH2CH2CH])* → Ru* + cyclo[CCH2CH2CHCHCH2CH2CH]*", "values": "as above"}, {"step": "cyclo[CCH2CH2CHCHCH2CH2CH]* → cyclo[CCCH2CH2CHCHCH2CH2]* + H*", "values": "as above"}, {"step": "cyclo[CCCH2CH2CHCHCH2CH2]* → cyclo[CCCH2CH2CHCHCH2CH]* + H*", "values": "as above"}, {"step": "cyclo[CCCH2CH2CHCHCH2CH]* → cyclo[CCCH2CH2CCHCH2CH]* + H*", "values": "as above"}, {"step": "cyclo[CCCH2CH2CCHCH2CH]* → cyclo[CCCH2CH2CCCH2CH]* + H*", "values": "as above"}, {"step": "cyclo[CCCH2CH2CCCH2CH]* → CCH2CH2CCCH2CHC*", "values": "as above"}, {"step": "CCH2CH2CCCH2CHC* → CCH2CH2CCCHCHC* + H*", "values": "as above"}, {"step": "CCH2CH2CCCHCHC* → CCHCH2CCCHCHC* + H*", "values": "as above"}, {"step": "CCHCH2CCCHCHC* → CCH2CHC* + CCHCHC*", "values": "as above"}, {"step": "CCH2CHC* → CCHCHC* + H*", "values": "as above"}, {"step": "CH2CHCH2* → CH2CHCH* + H*", "values": "as above"}, {"step": "CH2CCH2* → CH2CCH* + H*", "times": "1/2", "rev-vdW-DF2": [-0.5, 0.41, 9.6, 10.2, 10.7], "r²SCAN+rVV10": [-0.56, 0.44, 9.4, 10.0, 10.5], "optB88-vdW": [-0.38, 0.46, 9.1, 9.8, 10.3], "RPBE": [-0.44, 0.44, 9.3, 10.0, 10.4], "bonds_at_the_saddle": "C–H 1.62 Å", "log10_prefactor": 13.8}, {"step": "CH2CHCH* → CH2CHC* + H*", "times": "3/2", "values": "as above"}, {"step": "CH2CCH* → CH2C* + CH*", "times": "1/2", "rev-vdW-DF2": [-0.5, 0.78, 4.8, 6.2, 7.2], "r²SCAN+rVV10": [-0.6, 0.8, 4.5, 6.0, 7.0], "optB88-vdW": [-0.54, 0.76, 5.0, 6.4, 7.4], "RPBE": [-0.48, 0.77, 4.9, 6.3, 7.3], "bonds_at_the_saddle": "C–C 2.04 Å", "log10_prefactor": 13.1}, {"step": "CH2CHC* → CHCHC* + H*", "times": "3/2", "values": "as above"}, {"step": "CH2C* → CHC* + H*", "times": "1/2", "rev-vdW-DF2": [-0.1, 0.81, 6.2, 7.5, 8.4], "r²SCAN+rVV10": [-0.18, 0.77, 6.6, 7.8, 8.7], "optB88-vdW": [0.03, 0.94, 4.8, 6.3, 7.4], "RPBE": [0.05, 0.93, 4.9, 6.4, 7.4], "bonds_at_the_saddle": "C–H 1.48 Å", "log10_prefactor": 14.6}, {"step": "CHC* → CH* + C*", "times": "1/2", "rev-vdW-DF2": [-0.3, 1.04, 2.1, 3.9, 5.3], "r²SCAN+rVV10": [-0.41, 1.07, 1.8, 3.7, 5.1], "optB88-vdW": [-0.32, 1.03, 2.2, 4.0, 5.4], "RPBE": [-0.26, 1.05, 2.0, 3.9, 5.2], "bonds_at_the_saddle": "C–C 2.12 Å", "log10_prefactor": 13.1}, {"step": "CH* → C* + H*", "rev-vdW-DF2": [0.05, 0.84, 5.2, 6.6, 7.6], "r²SCAN+rVV10": [-0.04, 0.82, 5.4, 6.8, 7.8], "optB88-vdW": [0.11, 0.9, 4.6, 6.1, 7.2], "RPBE": [0.12, 0.9, 4.7, 6.2, 7.2], "bonds_at_the_saddle": "C–H 1.62 Å", "log10_prefactor": 14.1}, {"step": "CHCHC* + C* → CCHCHC*", "times": "3/2", "values": "as above"}, {"step": "2 H* → H2*, with no saddle by assumption", "times": "15/2", "note": "Many starts of H2* fell apart as they relaxed on the learned potential PET-MAD, so the simulation lets it split and rejoin with no saddle, beside any path that has one. DFT didn't test that.", "reaction_energy_eV": {"rev-vdW-DF2": 0.71, "r²SCAN+rVV10": 0.77, "optB88-vdW": 0.67, "RPBE": 0.66}}, {"step": "H2* → H2(g)", "times": "15/2", "rev-vdW-DF2": [0.52, 0.52, 9.1, 9.9, 10.5], "r²SCAN+rVV10": [0.69, 0.69, 7.3, 8.5, 9.3], "optB88-vdW": [0.44, 0.44, 9.9, 10.6, 11.1], "RPBE": [0.28, 0.28, 11.6, 12.0, 12.3], "log10_prefactor": 14.5}, {"step": "Ru* → Ru(s)", "values": "as above"}]}, "by_thermodynamics": {"about": "Each reactant's most favourable overall reaction by itself or with the film, whatever its rate, among the calculated solids and this network's gases, by rev-vdW-DF2's free energy at 300 °C.", "Ru(CH2CHCH2)2(cod)": {"reaction": "Ru(CH2CHCH2)2(cod)(g) → Ru(s) + 17/2 C(s) + 11/2 CH4(g)", "electronic energy, and free energy at 200, 300 and 400 °C with each gas at 1 bar, in eV": {"rev-vdW-DF2": [-6.22, -9.61, -10.24, -10.86], "r²SCAN+rVV10": [-6.38, -9.77, -10.4, -11.01], "optB88-vdW": [-6.31, -9.7, -10.33, -10.94], "RPBE": [-6.24, -9.63, -10.26, -10.87]}, "agreement": "The functionals agree on the sign at 300 °C, where they differ by up to 0.16 eV, or 2% of its mean size."}, "chd": {"reaction": "chd(g) → 4 C(s) + 2 CH4(g)", "electronic energy, and free energy at 200, 300 and 400 °C with each gas at 1 bar, in eV": {"rev-vdW-DF2": [-2.61, -3.19, -3.29, -3.38], "r²SCAN+rVV10": [-2.76, -3.33, -3.44, -3.53], "optB88-vdW": [-2.65, -3.22, -3.32, -3.42], "RPBE": [-2.14, -2.71, -2.81, -2.91]}, "agreement": "The functionals agree on the sign at 300 °C, where they differ by up to 0.63 eV, or 20% of its mean size."}}, "decomposition_in_the_gas": {"method": "Single points in Gaussian bases in our DFT code, on PBE0-D3(BJ) structures, for the single steps that a search with the learned potential OrbMol-v2 found likeliest. Saddles have transition-state theory's rates, and bonds that break without one a ceiling, from rejoining at every collision. The rates are for 10 Pa of the vapour in 100 Pa of N2, and are forward ones alone, so less is lost where the products rejoin. Surfaces, chains and routes of several steps aren't counted, and can be far faster. Against 5 measured rates of silanes' and aluminium alkyls' eliminations at high pressure, the rates were off by a mean factor of 18.1 in ωB97M-V, 19.8 in PBE0-D3(BJ) and 86.0 in r²SCAN-D4. As free-energy barriers, in ωB97M-V, 8 differences between them of over 0.2 eV (0.68 on average) were 29% off, and 100% had the right sign. So ωB97M-V missed our pass mark (tenfold, with differences under 50% off and 85% right in sign). No transition metal's rate was checked, nor the slowing at low pressure. These rates aren't in the simulation.", "Ru(CH2CHCH2)2(cod)": {"fastest_at_400_°C": "Ru(CH2CHCH2)2(cod) → Ru(CH2CHCH2)2 + cod", "doubts": ["A cyclic diene can pass its hydrogens to the metal and on to another ligand, or lose them as H2, in several steps, which the total lacks.", "Some of these results are doubtful; see the notes after them."], "log10 of a ceiling on the calculated channels' forward rate per second at 200, 300 and 400 °C": {"ωB97M-V": [-3.5, 0.9, 3.9], "PBE0-D3(BJ)": [-3.3, 1.1, 4.2], "r²SCAN-D4": [-2.5, 1.7, 4.6], "ωB97M(2)": [-7.9, -2.9, 0.6], "CCSD(T)": [-6.0, -1.3, 2.0]}, "notes_on_the_results": {"doubts": ["ωB97M-V's energy of Ru(CH2CHCH2)2(cod) → Ru(CH2CHCH2)2 + cod is 29 kJ/mol below CCSD(T)'s 273 (both electronic), so the main value is unsure.", "The energy of Ru(CH2CHCH2)2(cod) → Ru(CH2CHCH2)2 + cod by ωB97M(2) lies 37 kJ/mol outside the other functionals' 244 to 254 (all electronic). Either side may be wrong."]}}, "chd": {"fastest_at_400_°C": "chd → cyclo[CH2CHCHCHCHCH] + H", "doubts": ["A molecule with a ring or a multiple bond often falls apart fastest by a shift of hydrogen, a retro-ene step or its ring's opening, which the total lacks."], "log10 of a ceiling on the calculated channels' forward rate per second at 200, 300 and 400 °C": {"ωB97M-V": [-17.9, -11.9, -7.6], "PBE0-D3(BJ)": [-15.8, -10.2, -6.2], "r²SCAN-D4": [-14.8, -9.3, -5.4], "ωB97M(2)": [-18.4, -12.3, -7.9], "CCSD(T)": [-18.5, -12.3, -8.0]}}}}, "simulated_growth": {"about": "Simulated every 25 °C. Growth is the metal's atoms a nm² in the last cycle, and counts from 0.15. It's unlimited, as in chemical vapour deposition, if it's over 30 or if a dose of the precursor by itself still deposits over a quarter as much after 200 to 1,900 s of it, on the shared steps, which lack any traps or routes that this cycle's add. That deposit may then still be changing, by tenfold or more. What one reactant deposits otherwise is named at about that share, and etching is a net loss of the metal. Such rates assume an endless supply of gas. Self-limited growth needn't be saturated, since the cycle may clear the residues that stop a reactant by itself. A window is where growth is self-limited, the metal's share of the deposit is within 9 at.% of the film's, the precursor doesn't go on depositing with its residues, and no foreign solid is named. One is named only if it's favoured at the end of every dose (in unlimited growth, of the precursor's), among the elements and the incomplete set of compounds, nearly all binary, that were calculated. The face also has to hold over one atom a nm² of each of its foreign elements, even if only in whole ligands, so a solid may be favoured within a window too. Of several, the one that gains most for each of its atoms is named, though another may be more stable. All four functionals put every checked deposition from a halide, a carbonyl or RuO4 too far uphill, by about half of its enthalpy's mean size, so a lack of growth, or etching, may be false even where they agree.", "doubt": "The precursor's carbon has no sink in the model's main runs, so any that stays shuts the face, and limits the growth by assumption. A lack of deposition by the precursor alone, or a window's upper end, is therefore no sign that it's stable. In the other limit, if its carbon can also become graphite with no barrier, which may be too easy, the precursor alone first goes on depositing at 350 °C in rev-vdW-DF2. Only bare C atoms and chains become graphite, so any other fragments can jam the face, and delay that by over 100 K.", "rev-vdW-DF2": {"outcomes": {"50 to 650 °C": "no growth of Ru, with solid C favoured"}, "°C": [100, 150, 200, 250, 300, 350, 400], "Ru in a cycle": [0, 0, 0, 0, 0, 0, 0], "Ru from the precursor alone, with no sink for its carbon": [0, 0, 0, 0, 0, 0, 0], "Ru from the precursor alone, if its residues can form solids, and its carbon graphite, with no barrier": [0.02, 0, 0, 0, 0, 2.2, 2.2], "C left in broken ligands by its first dose": [15, 17, 17, 18, 18, 18, 18], "at_400_°C_where_the_cycles_give_no_growth": {"left_on_each_nm2": {"CCHCHC*": 3.8, "CCHCHCCHC*": 0.39}, "most_limiting_step": "C6H6* → C6H6(g), in the dose and purge of chd. Its barrier on the bare face is 2.45 eV. Made ten times faster both ways, it raises the growth a few cycles later from 2.5e-08 to 1.4e-05, the most of 29 tried that pile up no residue. Over the last 20 of 200 more cycles the mean growth is 9.1e-05 with that haste, and 2.5e-08 without."}}, "r²SCAN+rVV10": {"outcomes": {"50 to 650 °C": "no growth of Ru, with solid C favoured"}, "°C": [100, 150, 200, 250, 300, 350, 400], "Ru in a cycle": [0, 0, 0, 0, 0, 0, 0], "Ru from the precursor alone, with no sink for its carbon": [0, 0, 0, 0, 0, 0, 0], "Ru from the precursor alone, if its residues can form solids, and its carbon graphite, with no barrier": [0.0094, 0, 0, 0, 0, 0, 2.2], "C left in broken ligands by its first dose": [15, 17, 17, 17, 18, 18, 18], "at_400_°C_where_the_cycles_give_no_growth": {"left_on_each_nm2": {"CCHCHC*": 3.9, "CCHCHCCHC*": 0.31}, "most_limiting_step": "C6H6* → C6H6(g), in the dose and purge of chd. Its barrier on the bare face is 2.83 eV. Made ten times faster both ways, it raises the growth a few cycles later from 0.00026 to 0.0019, the most of 37 tried that pile up no residue. Over the last 20 of 200 more cycles the mean growth is 0.0019 with that haste, and 0.00026 without."}}, "optB88-vdW": {"outcomes": {"50 to 650 °C": "no growth of Ru, with solid C favoured"}, "°C": [100, 150, 200, 250, 300, 350, 400], "Ru in a cycle": [0, 0, 0, 0, 0, 0, 0], "Ru from the precursor alone, with no sink for its carbon": [0, 0, 0, 0, 0, 0, 0], "Ru from the precursor alone, if its residues can form solids, and its carbon graphite, with no barrier": [0, 0, 0, 0, 0, 2.2, 2.3], "C left in broken ligands by its first dose": [16, 17, 17, 18, 18, 18, 18], "at_400_°C_where_the_cycles_give_no_growth": {"left_on_each_nm2": {"CCHCHC*": 4.0, "CCHCHCCHC*": 0.29}, "most_limiting_step": "C6H6* → C6H6(g), in the dose and purge of chd. Its barrier on the bare face is 2.20 eV. Made ten times faster both ways, it raises the growth a few cycles later from 3.8e-06 to 0.00096, the most of 29 tried that pile up no residue. Over the last 20 of 200 more cycles the mean growth is 0.00095 with that haste, and 3.8e-06 without."}}, "RPBE": {"outcomes": {"50 to 75 °C": "no growth of Ru", "100 to 650 °C": "no growth of Ru, with solid C favoured"}, "°C": [100, 150, 200, 250, 300, 350, 400], "Ru in a cycle": [0, 0, 0, 0, 0, 0, 0], "Ru from the precursor alone, with no sink for its carbon": [0, 0, 0, 0, 0, 0, 0], "Ru from the precursor alone, if its residues can form solids, and its carbon graphite, with no barrier": [0, 0, 0, 0, 0, 0, 0], "C left in broken ligands by its first dose": [0, 0, 0, 0, 0, 0, 0], "at_400_°C_where_the_cycles_give_no_growth": {"left_on_each_nm2": {"C*": 3.2, "CCHCHC*": 0.56, "C2*": 0.29}, "most_limiting_step": "None was found within a few cycles, but making C2H2* → C2H2(g) ten times faster both ways helps later. Over the last 20 of 200 more cycles the mean growth is 5.1e-05 with that haste, and 1.9e-05 without. No other step was followed so long."}}, "rev-vdW-DF2, if every adsorbate crowds every other": {"50 to 650 °C": "no growth of Ru, with solid C favoured"}}, "one_simulated_cycle": {"about": "Cycle 44 of rev-vdW-DF2's simulation at 400 °C, on each nm². Only the largest amounts are given.", "doses": [{"dose": "Ru(CH2CHCH2)2(cod)", "gases_given_off_less_taken_up": {}, "left_after_its_purge": {"CCHCHC*": 3.8, "CCHCHCCHC*": 0.39}}, {"dose": "chd", "gases_given_off_less_taken_up": {"chd(g)": -5800, "C6H6(g)": 5800, "H2(g)": 5800}, "left_after_its_purge": {"CCHCHC*": 3.8, "CCHCHCCHC*": 0.39}}]}, "simulated_window_up_to_400_°C": {"rev-vdW-DF2": "none", "r²SCAN+rVV10": "none", "optB88-vdW": "none", "RPBE": "none", "agreement": "No functional has one.", "rev-vdW-DF2, if every adsorbate crowds every other": "none"}}